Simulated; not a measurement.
{"formula": "Zr6Rh5Zn", "space_group": "Immm", "property": "Bader charges", "method": {"name": "r²SCAN, with Bader's analysis of the density", "program": "our DFT code", "known_error": "In our tests on over 100 crystals, our DFT code's and VASP's mean charges of an element differed by 0.01 e in the median, and by about 0.3 e at most, in perchlorates, where our DFT code's match a calculation with all the electrons."}, "notes": ["Sites are numbered by element in the order of the structure's list, and are given only where an element's atoms differ by 0.05 e or more.", "A Bader charge is not an oxidation state: in a salt it's usually smaller, and in an alloy it also counts how the atoms share the space.", "Our own script averages the atoms' charges, and gives any maximum of the density on a bond between two like atoms of a non-metal or metalloid to those atoms.", "Electrons between the atoms, as in an electride, count as an atom's unless the density has a maximum there."], "structure": {"cell": {"a": 4.585, "b": 6.532, "c": 14.364}, "sites": [["Zr", "4g", 0, 0.2436, 0], ["Zr", "8l", 0, 0.2482, 0.3302], ["Rh", "2b", 0, 0.5, 0.5], ["Rh", "4i", 0, 0, 0.1672], ["Rh", "4j", 0.5, 0, 0.3571], ["Zn", "2c", 0.5, 0.5, 0]], "relaxed_in": "r²SCAN", "starting_structure": "a calculated one from the Alexandria database"}, "values": {"mean_charges_e": {"Zr": 1.52, "Rh": -1.7, "Zn": -0.61}, "charges_of_unlike_sites_e": {"Rh1": -1.74, "Rh2": -1.68, "Rh3": -1.7}, "mean_basin_volumes_Å3": {"Zr": 14.0, "Rh": 22.9, "Zn": 16.6}}, "ground_state": {"method": "r²SCAN", "program": "our DFT code", "energy_above_hull_meV_per_atom": 76, "magnetic_order": "none"}, "run_times": {"this_property": ["Our DFT code, r²SCAN single point with Bader charges (12 atoms, 480 k-points): 22 s on 16 vCPUs (Intel Xeon)."]}}